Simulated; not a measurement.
{"film": "amorphous In–Ga–Zn oxide (In:Ga:Zn = 2:1:3)", "defect": "a doubly ionised oxygen vacancy", "series": "Oxygen vacancies in whole cells of amorphous In–Ga–Zn oxides, from film to film", "method": "Plane-wave PAW DFT in our DFT code, at the one k-point (¼, ¼, ¼) and at the film's own fixed lattice. r²SCAN found the structures, with the middle of a smooth cutoff at 330 eV in the searches and then at 540 eV. HSE06, DD-PBE0 and HISS are single points at those structures, at 510 eV. DD-PBE0 has 1/ε∞ = 0.26 of exact exchange, by the film's calculated ε∞, and HISS is a double range-separated hybrid. An even number of electrons was relaxed without spin, and then tested for a lower magnetic state in r²SCAN, but not in the hybrids. \"HSE06, relaxed\" has each structure converged again in HSE06. The search alone was at the k-point (½, ½, ½). A site is named by the metals about its O in the perfect film. A vacancy's site is the O's place that is left over when all O are matched to those by the least movement. The vacancy was relaxed at every O, and again with each near O halfway into it. Further starts came from a learned potential, which relaxed nine hard shakes at every O, and annealed the 16 lowest sites for 16 ps at up to 900 K. The neutral vacancy was relaxed at every O and about the lowest ionised forms, with metals drawn together, but had no anneal of its own, which may raise the level. A neutral form counts only if it keeps its electrons, though one that gives them to the conduction band may lie lower. A minimum or a hop wasn't kept if its atoms that move over 0.5 Å (16 or more, for a neutral form) form a chain across the cell, and so join their own images. A glass can relax for good when it's disturbed. So at low or limiting minima the defect was undone and the film relaxed, and any gain of over 0.05 eV was added back there, and at each minimum that is nearer to that film than to the first. That test can miss a gain, so a low site may still owe some of its depth to one. It can also find a gain that a form hadn't taken, which puts that form too high. A vacancy's O was put back in its own place and in other holes, 24 of them for the lowest sites. A minimum's chain across the cell was counted from the first film. But once the search had ended, up to two refused minima of charge +2 were tested further, if they lay over 0.05 eV under the lowest and had no chain as counted from a film that had relaxed for good. Each was kept if it stayed that low after more tests for a gain, and also after allowing for its change against plain vacancies in a cell four times as large. A gain that those tests found was also added back at any kept minimum that is nearer to its film than to every earlier one. The table's energies are r²SCAN single points at 540 eV on the search's structures. An O's lowest minimum may also be one that the search for hops came upon, and the low sites were searched hardest. The cell's lowest were relaxed again at 540 eV. A linear fit of ours, of the hybrids' energies to interatomic distances, then picked any further minima of charge +2 that a hybrid might put under the lowest, and up to three of those were converged too. One was passed over if it lay in another relaxed film, or if its own or a neighbour's undoing showed a gain in r²SCAN, or by that fit one of over half its depth in a hybrid. No value is the fit's. A formation energy has the Fermi level at the same method's conduction edge, with the atoms at rest, counts O from ½O₂ and H from ½H₂, and has Kumagai and Oba's correction for a charge's images, as the mean over the cell's converged structures at that charge. The level is the Fermi level at which the lowest forms that were found at the two charges tie, wherever they lie in the cell. It's counted from that edge, so one in the gap is negative. Lengths, charges and harmonic wavenumbers are r²SCAN's. In, Ga and Zn count as bonded to O within 2.65, 2.35 and 2.5 Å, and to H within 2.45, 2.2 and 2.25. A bond to O is broken or made if it passes that by 0.15 Å on both sides.", "film's_making": "The film is modelled by 7 cubic, periodic and stoichiometric cells of 162 atoms, with no surface and no hydrogen of their own. A learned potential cooled each from a melt, at 10 K/ps from 1,900 to 700 K, at no pressure. 3 more of this film's cells were dropped for beginning to crystallise. r²SCAN relaxed the cells to zero pressure, though a cube keeps a shear stress of about 1 GPa, and aged them: it put a vacancy (neutral, and +2) or a proton at each O, or a hydride beside each metal atom, relaxed, undid that and relaxed again, and kept any form that was over 0.04 eV lower with no O–O or metal–metal bond. A wider search can still find lower ones. A sputtered or ALD film isn't made so, and its structure may differ.", "known_errors": "In six cells of different compositions, r²SCAN's search for the ionised vacancy went on with more starts at every O, about 65% more hops and a longer anneal at 1,000 K, which lowered the lowest site in two, by 0.05 and 0.15 eV (2 and 10% of the long-range barrier). None of those cells was of lowered density. A minimum that is nearer to several relaxed films than to the first takes the greatest of their gains, which may be too much. At the search's own sites every method takes r²SCAN's gain, which the lowest has in about a third of the cells. Some of a site's depth in a hybrid may be a gain of the film's that r²SCAN lacks. The remaining tests were of defects at single sites in such films. Forms in five compositions were relaxed again in cells eight times as large, in r²SCAN at the lower cutoff and with no new search. Some bare vacancies then gave their electrons to the band, and fell by 0.4 to 1.5 eV (30% of r²SCAN's gap or more), so the small cell can hold forms that a film wouldn't. They were all three neutral ones whose filled level lay within 0.3 eV of the conduction edge, three of 13 from there to 0.7, and seven of nine at +1 within 0.6, but none of 13 deeper forms. With electrons kept at the defect, 39 levels moved by 0.05 eV (root mean square; 4% of that gap), and 81 formation energies by 0.06, but 20 others, in which more than five atoms move over 0.5 Å, by 0.18 (15%). At the same structures, 16 r²SCAN levels differed in VASP by 0.04 eV, and 40 formation energies by 0.07 (root mean squares; 3 and 5% of the gap). From each method's conduction edge, 29 levels lay on average 0.57 eV higher in r²SCAN than in the RPA with G₀W₀'s edge, and 0.40 higher in HSE06 (19 and 14% of G₀W₀'s gap). DD-PBE0's and HISS's differed from the RPA's by 2 and 5% of it (root mean squares), though their gaps are 17% wider.", "lab_check": "We found no measured thermodynamic level or formation energy of this defect in an amorphous film, so those and their trends with composition are unchecked. In crystalline ZnO, each method makes the vacancy deep, with no stable +1 charge, as is observed. Its filled level's depth there was 32% (1.0 eV) less than its absorption peak's energy in HSE06, which misses our bar of 0.8 eV, and 9 to 11% less in DD-PBE0 and HISS. With no bar set, 53 neutral vacancies' filled levels in amorphous InGaZnO₄ were compared with the mean optical depths of states in two sorts of transistor, which were put down to vacancies only by comparison with DFT. On average HSE06's were 17 and 31% too shallow, DD-PBE0's 36 and 13% too deep, and HISS's within 15%. HSE06's gap of amorphous InGaZnO₄ is 21% under measured ones, and DD-PBE0's and HISS's are 8 to 9% over.", "cell": {"name": "cell 4", "atoms": "In24 Ga12 Zn36 O90", "side_Å": 12.63, "film's_density_g/cm³": 6.06, "defects_per_cm³": "5e+20"}, "table_in_r²SCAN": {"columns": "the O that was taken out and its metals; after a plain relaxation, the O whose place is vacant, the furthest move of an atom in Å and the energy; and the energy of the lowest minimum that was found with the first O's place vacant. Energies are in eV, over the table's lowest.", "rows": ["72 In3Ga 72 0.9 1.61 1.42", "73 In2Zn2 73 0.7 1.92 1.92", "74 InGaZn 74 1.2 2.58 2.58", "75 InZn2 75 0.8 1.10 0.88", "76 Zn4 76 0.9 2.04 2.04", "77 In3Zn 77 1.0 1.93 1.83", "78 In3 78 0.5 2.02 2.02", "79 InGaZn 79 1.0 2.41 2.13", "80 In2Zn 80 1.0 1.57 1.52", "81 InZn3 81 0.4 1.31 0.77", "82 In3Ga 82 1.0 1.74 1.38", "83 In3 83 0.7 1.51 1.49", "84 InGaZn2 84 0.4 1.45 1.27", "85 In2Ga 85 0.5 1.51 1.05", "86 In3Zn 86 1.2 0.79 0.78", "87 In4 120 1.4 0.22 0.07", "88 InZn3 88 1.4 2.51 2.51", "89 GaZn2 89 0.8 3.14 2.96", "90 In2Zn 90 1.0 1.63 0.92", "91 InZn2 91 0.7 2.30 2.30", "92 InZn3 92 0.7 1.22 1.03", "93 InGaZn 93 1.0 2.28 2.28", "94 InGaZn3 94 0.8 2.56 2.56", "95 InGa2Zn 152 2.7 1.40 none", "96 InZn4 96 0.8 3.36 3.36", "97 In2GaZn 97 0.7 1.63 1.36", "98 In2Ga 98 0.8 1.78 1.71", "99 In3Zn 99 0.6 2.41 2.27", "100 Zn4 100 0.8 2.01 2.01", "101 GaZn3 101 0.9 1.81 1.58", "102 In2Zn2 113 1.7 1.59 none", "103 InZn2 103 0.7 1.04 0.88", "104 InGaZn2 104 1.0 1.65 1.65", "105 In2Zn2 105 0.7 1.21 0.98", "106 InZn2 106 1.0 1.16 0.30", "107 In2Zn2 107 0.6 2.21 2.02", "108 In2GaZn 108 1.0 1.81 0.54", "110 In2Zn2 110 0.6 2.96 2.42", "111 InGa2 111 1.4 0.81 0.79", "112 Ga2Zn 103 2.2 1.04 none", "113 In2Zn2 113 0.8 1.12 1.09", "114 InGa2 114 1.5 2.00 2.00", "115 InGaZn2 115 0.9 2.19 2.05", "116 In2GaZn 116 0.8 1.20 1.20", "117 In2Zn2 117 0.9 1.94 1.71", "118 Zn4 118 0.8 1.90 1.90", "119 InGaZn 119 1.4 1.66 1.28", "120 In2Zn2 120 1.3 0.22 0.00", "121 InGaZn2 116 2.0 1.39 2.97", "122 InGaZn 122 0.8 2.74 2.35", "123 InGaZn2 123 1.2 2.73 2.73", "124 InZn3 124 0.8 1.37 1.37", "125 In3Zn 125 0.8 1.54 1.54", "126 In2Zn2 126 0.8 3.09 3.09", "127 In2Zn2 127 0.7 0.96 0.67", "128 In3Zn 128 1.3 0.85 0.85", "129 In3Zn 75 3.2 1.10 3.12", "130 In3Zn 130 0.5 2.00 2.00", "131 InZn3 131 0.8 1.49 1.14", "132 In2Zn 132 1.1 1.68 1.40", "133 Ga2Zn2 133 1.2 1.87 1.87", "134 InGaZn2 134 0.6 1.53 1.51", "135 In2Zn2 86 1.8 0.79 none", "136 In2Zn2 136 0.8 1.44 1.44", "137 Ga2Zn 137 1.1 2.16 2.16", "138 In2Zn2 138 1.1 1.50 1.50", "139 In2GaZn 139 0.9 2.32 2.32", "140 InZn2 140 0.5 1.58 1.33", "141 InGaZn 141 1.0 3.03 3.03", "142 InGaZn2 142 0.9 1.87 1.87", "143 InZn3 143 1.3 1.31 1.20", "145 InGaZn 145 0.6 2.28 1.83", "146 In2Zn2 146 0.8 1.72 1.72", "147 Zn4 147 0.8 1.33 1.33", "148 Zn4 148 1.1 1.39 1.13", "149 In2Ga2 149 0.5 1.32 0.83", "150 In2GaZn 150 1.3 2.24 1.73", "152 Zn4 152 0.7 1.40 1.40", "153 InGaZn2 153 1.3 2.62 2.62", "154 In2GaZn 154 1.1 1.29 1.29", "155 In2Zn 155 1.0 1.45 1.45", "156 InGaZn2 156 1.0 0.97 0.80", "157 Ga2Zn 157 1.3 2.32 2.32", "158 In2Ga 158 0.8 2.01 2.01", "159 In2GaZn 149 2.4 1.32 2.59", "160 In2Zn2 155 2.1 1.80 none", "161 In2Zn 161 0.7 0.74 0.74"], "after_a_plain_relaxation": {"mean_eV": 1.71, "standard_deviation_eV": 0.62, "mean_by_metals_eV": {"In2Zn": "1.41 at 5 sites", "InZn2": "1.44 at 5 sites", "In3Zn": "1.52 at 7 sites", "InZn3": "1.54 at 6 sites", "In2Zn2": "1.63 at 15 sites", "In2GaZn": "1.66 at 8 sites", "Zn4": "1.68 at 6 sites", "In2Ga": "1.77 at 3 sites", "InGaZn2": "1.82 at 9 sites", "Ga2Zn": "1.84 at 3 sites", "InGaZn": "2.43 at 7 sites"}}}, "cell's_gap_eV": {"r²SCAN": 1.13, "HSE06": 2.23, "DD-PBE0": 3.02, "HISS": 3.15, "HSE06, relaxed": 2.29}, "lowest_at_charge_+2": [{"site": "O 120 (In2Zn2)", "film's_change": {"furthest_move": "Zn by 1.97 Å", "move_over_0.5_Å": "6 Zn and 9 O", "bonds_broken": "6 In–O and 6 Zn–O", "bonds_made": "2 In–O and 6 Zn–O"}, "formation_energy_eV": {"DD-PBE0": 2.03}, "notes": ["Here or in a minimum beside it the film itself has relaxed for good, for which 0.10 eV, from the search, was added to every method's energy."]}, {"site": "O 120 (In2Zn2)", "film's_change": {"furthest_move": "Zn by 1.98 Å", "move_over_0.5_Å": "5 Zn and 8 O", "bonds_broken": "4 In–O and 6 Zn–O", "bonds_made": "2 In–O and 5 Zn–O"}, "formation_energy_eV": {"r²SCAN": 1.41, "DD-PBE0": 2.07}, "notes": ["Here or in a minimum beside it the film itself has relaxed for good, for which 0.10 eV, from the search, was added to every method's energy."]}], "lowest_at_charge_0,_from_210_starts": [{"site": "O 149 (In2Ga2)", "trapped_electrons": {"of_the_highest_filled_level": "In with 4 O has 23% (and gains 0.67 e), In with 4 O has 13% (and gains 0.42 e)", "closest_of_those_metals": "In–In at 2.92 Å, against 3.65 in the perfect film"}, "film's_change": {"furthest_move": "O by 0.69 Å", "move_over_0.5_Å": "1 O and 1 In", "bonds_broken": "1 In–O"}, "formation_energy_eV": {"r²SCAN": 2.73, "HSE06": 2.45, "DD-PBE0": 2.48, "HISS": 2.81, "HSE06, relaxed": 2.47}}, {"site": "O 127 (In2Zn2)", "trapped_electrons": {"of_the_highest_filled_level": "In with 4 O has 20% (and gains 0.68 e), Zn with 3 O has 17% (and gains 0.39 e)", "closest_of_those_metals": "In–Zn at 2.58 Å, against 3.25 in the perfect film"}, "film's_change": {"furthest_move": "Zn by 0.44 Å"}, "atoms_within_3.5_Å_xyz": "Zn 1.58 0.00 -0.35; In -0.44 1.61 -0.37; Zn -0.81 0.01 2.14; O 1.12 -1.98 -0.65; O -1.70 0.51 -1.98; O -2.41 -0.67 0.91; In -2.20 -1.33 -1.09; O -0.48 -1.94 2.33; O -1.08 1.99 2.29; O 1.18 0.68 2.93; O 1.37 2.98 0.69; O 3.28 -0.10 0.76; O 0.13 2.59 -2.19; O 2.77 1.40 -1.47; Ga 0.72 2.41 2.35; In 0.21 -3.39 0.71", "formation_energy_eV": {"r²SCAN": 2.87, "HSE06": 2.61, "DD-PBE0": 2.64, "HISS": 3.01, "HSE06, relaxed": 2.63}}], "level_(+2/0)_from_the_conduction_edge_eV": {"r²SCAN": 0.67, "HSE06": 0.55, "DD-PBE0": 0.22, "HISS": 0.38, "HSE06, relaxed": 0.52}, "methods_agree_on_its_sign": true, "notes": ["The defect was undone at 45 minima of charge +2, and gains of up to 0.66 eV were added back at 30 of all 527."], "run_times": ["rough r²SCAN relaxations of a search, in our DFT code, 115 runs (161 to 162 atoms): 7 to 62 s each on one H200.", "relaxations with a learned potential, and not DFT, 2 runs (161 atoms): 82 to 88 s each on one shared H100.", "anneals by molecular dynamics, and relaxations with a learned potential, and not DFT, 2 runs (161 atoms): 328 to 344 s each on one shared H100.", "r²SCAN single points at the search's sites, with the search for lower states, in our DFT code, 6 runs (161 atoms): 49 to 111 s each on one H200.", "r²SCAN relaxation and single point, in our DFT code, 10 runs (161 to 162 atoms): 11 to 18 s each on one H200.", "single points in HSE06, DD-PBE0, HISS, with the search for lower states, in our DFT code, 17 runs (161 to 162 atoms): 34 to 52 s each on one H200.", "HSE06 relaxation and single point, in our DFT code, 10 runs (161 to 162 atoms): 19 to 26 s each on one H200.", "single points in r²SCAN, HSE06, DD-PBE0, HISS, with the search for lower states, in our DFT code (162 atoms): 97 s on one H200.", "single points in HSE06, with the search for lower states, in our DFT code (162 atoms): 31 s on one H200.", "the whole cell's rough r²SCAN force constants, by finite differences, in our DFT code, 16 runs (161 atoms): 105 to 140 s each on one H200.", "single points in HSE06, DD-PBE0, HISS, with the search for lower states, in our DFT code, 3 runs (161 atoms): 38 to 46 s each on one H100.", "r²SCAN saddle search and single point, in our DFT code, 9 runs (161 atoms): 12 to 19 s each on one H200.", "HSE06 saddle search and single point, in our DFT code, 9 runs (161 atoms): 23 to 29 s each on one H200.", "the molecule O₂ in each method, in our DFT code (2 atoms): 46 s on one H200.", "r²SCAN saddle search and single point, in our DFT code (161 atoms): 170 s on 8 vCPUs (AMD EPYC).", "HSE06 saddle search and single point, in our DFT code (161 atoms): 41 s on one H100.", "the whole cell's rough r²SCAN force constants, by finite differences, in our DFT code (161 atoms): 133 s on one H100."]}